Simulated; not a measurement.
{"material": "amorphous Ti₀.₇Al₀.₃O₁.₈₅ on Si", "family": "amorphous insulators on silicon, germanium and other cubic channels", "design": {"channel": "Si", "host": "Ti", "guest": "Al", "share": 0.3, "nitrogen": 0}, "what": "one periodic stack of amorphous Ti₀.₇Al₀.₃O₁.₈₅ and Si(001), with two interfaces", "formula": "Al12Ti28O90Si88", "method": "A stack is periodic, with two abrupt interfaces on Si(001), and has no native oxide, interlayer, hydrogen or fixed charge. The insulator has just enough extra anions to take the electrons of the faces' cut bonds. The insulator was melted and quenched between the faces by the learned potential PET-MAD, with every mass set to 25 u, under restraints that keep the channel whole, its back bonds free of anions, the anions apart and the film unpolarised. Then r²SCAN relaxed it for up to about eight steps at one k-point, with the channel's inner planes held, and lined up the two sides by the potentials at their atoms. The insulator's edges are medians over 6 cells of the glass alone, which PET-MAD quenched and r²SCAN relaxed. They are from PBE0 with 1/ε∞ of exact exchange, in one snapshot of PET-MAD's zero-point and 300 K vibrations. The channel's edges are HSE06's at r²SCAN's lattice, with the valence edge raised as spin–orbit coupling raises r²SCAN's. The code is our DFT code, but for the channel's lattice and spin–orbit shift and the glass's ε∞, which are VASP's.", "check_against_measurements": {"summary": "This method failed its check, against internal photoemission from one group on 12 channels and photoemission from seven groups on silicon. Between channels, a change in the insulator's conduction edge over the channel's valence edge was 0.68 eV off (root mean square), where 0.5 was allowed and predicting no change gives 0.70. A change of insulator was 0.69 eV off for electrons, against 0.64, and 0.87 for holes, against 0.92. Without silica, both were about twice as far off as predicting no change. Against internal photoemission, the conduction edges of insulators other than silica lay 0.5 eV too low on silicon, on average, and 0.5 eV too high on germanium. Barriers for holes were 0.7 eV too high on average, and Al₂O₃'s and HfO₂'s on silicon 0.9 to 2.3 eV too high. Nine of the alloy channels weren't compared, SiGe among them. The channel's gap, which the barrier for electrons subtracts, is unchecked, as are the density, the permittivity and the bonds.", "properties": {}}, "caveats": ["The potential feels no long-range field, and it sets where the ions near the interface end up, and so the interface's dipole. Melting eight pairs again in r²SCAN moved their mean barriers by up to 0.7 eV, and the standard errors leave that out.", "A stack has a gap if r²SCAN gives it over 0.3 eV at its one k-point. The others are averaged in, and the mean is unsound if they are the majority.", "By our own rule, a cell is partly crystallised if its cations' strongest Bragg peak is over half a perfect crystal's. Glassy ones have 0.15 to 0.4 of it, and some lie between.", "The hybrid's gaps of these glasses can miss those of real films by about 2 eV either way. Silica's is 9.9 eV against a measured 8.9 (Afanas'ev and Stesmans, 2000)."], "against_photoemission": "This very pair wasn't compared. In the check's TiO₂ on Si, the barrier for holes is 1.13 eV above one group's measured value. This design may miss by another amount.", "this_stack": {"electron_barrier_ev": null, "hole_barrier_ev": null, "r2scan_gap_at_one_k_point_ev": 0.048}, "mean_of_all_stacks": {"electron_barrier_ev": null, "hole_barrier_ev": null, "percent_with_a_gap": 20.0}, "partly_crystallised": false, "strongest_bragg_peak_of_the_cations": 0.292, "mean_atom_of_the_channel_faces": {"bonds_to_insulator_anions": 2.062, "bonds_to_insulator_cations": 0.0, "bonds_along_the_face": 0.0, "share_with_under_four_bonds": 0.0}, "largest_force_left_ev_angstrom": 0.246, "quench_ps": 14.4, "structure_from_learned_potential": {"lattice_angstrom": [[10.88, 0.0, 0.0], [0.0, 10.88, 0.0], [0.0, 0.0, 30.108]], "sites_fractional": [["Si", 0.033, 0.0254, 0.4588], ["Si", 0.2451, 0.2295, 0.4541], ["Si", 0.0293, 0.5186, 0.4492], ["Si", 0.2327, 0.7275, 0.4577], ["Si", 0.5296, 0.0173, 0.4469], ["Si", 0.7228, 0.2345, 0.4503], ["Si", 0.5364, 0.5195, 0.4562], ["Si", 0.7383, 0.7312, 0.446], ["Si", 0.1373, 0.3723, 0.4076], ["Si", 0.3775, 0.1217, 0.4061], ["Si", 0.1287, 0.8749, 0.4115], ["Si", 0.3796, 0.6225, 0.4126], ["Si", 0.6231, 0.3768, 0.4052], ["Si", 0.8826, 0.1277, 0.412], ["Si", 0.6311, 0.8734, 0.4027], ["Si", 0.8823, 0.6212, 0.4045], ["Si", 0.002, 0.2525, 0.3633], ["Si", 0.2499, 0.9969, 0.3625], ["Si", 0.0031, 0.7551, 0.3623], ["Si", 0.2572, 0.5017, 0.3629], ["Si", 0.4974, 0.2512, 0.361], ["Si", 0.7589, 0.0044, 0.3621], ["Si", 0.4966, 0.7485, 0.3624], ["Si", 0.7523, 0.4987, 0.3607], ["Si", 0.125, 0.125, 0.3162], ["Si", 0.375, 0.375, 0.3162], ["Si", 0.125, 0.625, 0.3162], ["Si", 0.375, 0.875, 0.3162], ["Si", 0.625, 0.125, 0.3162], ["Si", 0.875, 0.375, 0.3162], ["Si", 0.625, 0.625, 0.3162], ["Si", 0.875, 0.875, 0.3162], ["Si", 0.0, 0.0, 0.271], ["Si", 0.25, 0.25, 0.271], ["Si", 0.0, 0.5, 0.271], ["Si", 0.25, 0.75, 0.271], ["Si", 0.5, 0.0, 0.271], ["Si", 0.75, 0.25, 0.271], ["Si", 0.5, 0.5, 0.271], ["Si", 0.75, 0.75, 0.271], ["Si", 0.125, 0.375, 0.2258], ["Si", 0.375, 0.125, 0.2258], ["Si", 0.125, 0.875, 0.2258], ["Si", 0.375, 0.625, 0.2258], ["Si", 0.625, 0.375, 0.2258], ["Si", 0.875, 0.125, 0.2258], ["Si", 0.625, 0.875, 0.2258], ["Si", 0.875, 0.625, 0.2258], ["Si", 0.0, 0.25, 0.1807], ["Si", 0.25, 0.0, 0.1807], ["Si", 0.0, 0.75, 0.1807], ["Si", 0.25, 0.5, 0.1807], ["Si", 0.5, 0.25, 0.1807], ["Si", 0.75, 0.0, 0.1807], ["Si", 0.5, 0.75, 0.1807], ["Si", 0.75, 0.5, 0.1807], ["Si", 0.125, 0.125, 0.1355], ["Si", 0.375, 0.375, 0.1355], ["Si", 0.125, 0.625, 0.1355], ["Si", 0.375, 0.875, 0.1355], ["Si", 0.625, 0.125, 0.1355], ["Si", 0.875, 0.375, 0.1355], ["Si", 0.625, 0.625, 0.1355], ["Si", 0.875, 0.875, 0.1355], ["Si", 0.9961, 0.0003, 0.0875], ["Si", 0.2455, 0.2535, 0.0913], ["Si", 0.9908, 0.5059, 0.0924], ["Si", 0.247, 0.7506, 0.0885], ["Si", 0.5048, 0.9955, 0.091], ["Si", 0.7479, 0.246, 0.089], ["Si", 0.4949, 0.5012, 0.0871], ["Si", 0.7456, 0.7492, 0.0877], ["Si", 0.1081, 0.3762, 0.0493], ["Si", 0.3664, 0.1149, 0.0536], ["Si", 0.1161, 0.8705, 0.0419], ["Si", 0.3643, 0.6229, 0.0397], ["Si", 0.6117, 0.3607, 0.044], ["Si", 0.8643, 0.1174, 0.04], ["Si", 0.6114, 0.8634, 0.0406], ["Si", 0.868, 0.6195, 0.0429], ["Si", 0.9676, 0.2766, 0.0013], ["Si", 0.259, 0.9937, 0.0039], ["Si", 0.0116, 0.7199, 0.9961], ["Si", 0.2097, 0.5096, 0.0017], ["Si", 0.5482, 0.2427, 0.98], ["Si", 0.712, 0.0061, 0.9952], ["Si", 0.4515, 0.7767, 0.9916], ["Si", 0.7495, 0.476, 0.0013], ["Al", 0.117, 0.2281, 0.8517], ["O", 0.5426, 0.5808, 0.5952], ["Ti", 0.3645, 0.3444, 0.8434], ["O", 0.7545, 0.7256, 0.6118], ["Al", 0.9011, 0.8385, 0.5278], ["O", 0.4169, 0.4284, 0.6577], ["O", 0.0195, 0.4785, 0.8007], ["O", 0.638, 0.6293, 0.4633], ["O", 0.6336, 0.6199, 0.8754], ["O", 0.9295, 0.2193, 0.5477], ["O", 0.3304, 0.0152, 0.5639], ["Ti", 0.8207, 0.9171, 0.6336], ["O", 0.8455, 0.9336, 0.5705], ["Ti", 0.04, 0.8545, 0.7233], ["O", 0.2889, 0.0653, 0.747], ["O", 0.1243, 0.6247, 0.4684], ["O", 0.1023, 0.4535, 0.7207], ["O", 0.6694, 0.5325, 0.9601], ["Ti", 0.2666, 0.4527, 0.6967], ["O", 0.4175, 0.6927, 0.8357], ["O", 0.9486, 0.7618, 0.9503], ["Ti", 0.8779, 0.285, 0.9136], ["O", 0.8855, 0.0788, 0.6304], ["O", 0.6246, 0.3006, 0.9385], ["Ti", 0.596, 0.9304, 0.7978], ["O", 0.4341, 0.9481, 0.813], ["Al", 0.7396, 0.6544, 0.833], ["O", 0.1162, 0.6161, 0.9828], ["O", 0.8848, 0.6428, 0.8633], ["O", 0.0083, 0.6978, 0.7352], ["O", 0.7027, 0.278, 0.6268], ["O", 0.2896, 0.298, 0.7179], ["O", 0.1971, 0.4759, 0.6396], ["O", 0.8721, 0.8944, 0.8668], ["O", 0.6814, 0.062, 0.8252], ["O", 0.0882, 0.8097, 0.8681], ["O", 0.7784, 0.5197, 0.803], ["O", 0.1393, 0.1289, 0.4704], ["O", 0.5167, 0.4656, 0.5062], ["Al", 0.2336, 0.1104, 0.5918], ["O", 0.1603, 0.8752, 0.7864], ["O", 0.6366, 0.37, 0.695], ["O", 0.9267, 0.8582, 0.6751], ["O", 0.6808, 0.3108, 0.7813], ["Ti", 0.6994, 0.4374, 0.7453], ["O", 0.8575, 0.4048, 0.7146], ["O", 0.0239, 0.2505, 0.9511], ["O", 0.6014, 0.1058, 0.9873], ["O", 0.0385, 0.0519, 0.7045], ["Ti", 0.3544, 0.7662, 0.6905], ["O", 0.5489, 0.7195, 0.6789], ["O", 0.6088, 0.8787, 0.8681], ["Ti", 0.9057, 0.4773, 0.8407], ["O", 0.6275, 0.123, 0.4621], ["O", 0.9423, 0.5808, 0.6496], ["O", 0.7481, 0.3084, 0.4964], ["O", 0.4649, 0.2324, 0.8249], ["Ti", 0.3162, 0.9176, 0.7717], ["O", 0.8146, 0.1453, 0.8973], ["O", 0.6615, 0.9401, 0.6479], ["O", 0.7761, 0.624, 0.7192], ["O", 0.8535, 0.3709, 0.9796], ["Ti", 0.6463, 0.7147, 0.7324], ["Al", 0.595, 0.4619, 0.5575], ["Al", 0.5963, 0.1842, 0.7969], ["Al", 0.9529, 0.7666, 0.8938], ["O", 0.941, 0.9457, 0.7727], ["O", 0.4964, 0.3437, 0.5817], ["O", 0.3425, 0.6958, 0.6339], ["Ti", 0.1002, 0.3693, 0.6081], ["O", 0.3547, 0.8909, 0.9837], ["O", 0.5674, 0.5691, 0.7575], ["Ti", 0.571, 0.0115, 0.6958], ["O", 0.2037, 0.0908, 0.9679], ["O", 0.7925, 0.1468, 0.7098], ["O", 0.2227, 0.123, 0.6514], ["O", 0.2471, 0.2534, 0.8878], ["O", 0.7583, 0.4871, 0.5608], ["O", 0.9632, 0.4423, 0.4889], ["O", 0.0835, 0.0554, 0.5929], ["O", 0.2879, 0.7855, 0.5036], ["Ti", 0.9473, 0.5578, 0.7076], ["Al", 0.0943, 0.3614, 0.7703], ["O", 0.9498, 0.7046, 0.5564], ["O", 0.3228, 0.5963, 0.7218], ["Ti", 0.8737, 0.3667, 0.5314], ["Al", 0.9389, 0.0695, 0.5672], ["Ti", 0.7455, 0.9883, 0.8855], ["O", 0.0801, 0.0745, 0.847], ["O", 0.1991, 0.3047, 0.8101], ["Ti", 0.3313, 0.1469, 0.6977], ["O", 0.741, 0.954, 0.9451], ["O", 0.4059, 0.233, 0.9647], ["Al", 0.0454, 0.1092, 0.6494], ["O", 0.3636, 0.4665, 0.7999], ["O", 0.9863, 0.4533, 0.5777], ["Ti", 0.587, 0.7369, 0.6183], ["O", 0.4255, 0.9404, 0.6868], ["O", 0.3214, 0.286, 0.495], ["O", 0.78, 0.4082, 0.8854], ["O", 0.4795, 0.9516, 0.4915], ["Ti", 0.8756, 0.6012, 0.592], ["O", 0.0058, 0.2754, 0.6465], ["O", 0.2055, 0.8347, 0.7018], ["O", 0.5556, 0.0813, 0.7541], ["Ti", 0.3712, 0.541, 0.6122], ["Ti", 0.9267, 0.1009, 0.7454], ["Ti", 0.2466, 0.2481, 0.9483], ["Ti", 0.0426, 0.9251, 0.8294], ["Ti", 0.4139, 0.6105, 0.7807], ["O", 0.479, 0.7357, 0.9402], ["Ti", 0.8072, 0.2764, 0.6713], ["O", 0.6767, 0.7626, 0.7969], ["O", 0.3072, 0.4996, 0.5603], ["O", 0.4148, 0.7811, 0.752], ["Ti", 0.3958, 0.8858, 0.5364], ["O", 0.5103, 0.8233, 0.5751], ["O", 0.6472, 0.8905, 0.7345], ["Al", 0.544, 0.3163, 0.6464], ["O", 0.2286, 0.2709, 0.5788], ["O", 0.4893, 0.1709, 0.6706], ["O", 0.4683, 0.4271, 0.8839], ["O", 0.9863, 0.9729, 0.508], ["Al", 0.3545, 0.3487, 0.5466], ["O", 0.9951, 0.2323, 0.7688], ["O", 0.2388, 0.4142, 0.9616], ["O", 0.9875, 0.3229, 0.8674], ["Ti", 0.6212, 0.4499, 0.9085], ["O", 0.8021, 0.7982, 0.4871], ["Ti", 0.5156, 0.7408, 0.8811]]}, "structure_after_r2scan": {"lattice_angstrom": [[10.88, 0.0, 0.0], [0.0, 10.88, 0.0], [0.0, 0.0, 30.108]], "sites_fractional": [["Si", 0.0369, 0.0292, 0.455], ["Si", 0.2466, 0.2319, 0.4523], ["Si", 0.0311, 0.5235, 0.4479], ["Si", 0.234, 0.7299, 0.4578], ["Si", 0.5317, 0.0193, 0.4461], ["Si", 0.7242, 0.2347, 0.4508], ["Si", 0.536, 0.5198, 0.4565], ["Si", 0.735, 0.7332, 0.4485], ["Si", 0.1371, 0.3748, 0.4072], ["Si", 0.3789, 0.1227, 0.4058], ["Si", 0.1312, 0.8751, 0.4108], ["Si", 0.3801, 0.6235, 0.4133], ["Si", 0.6251, 0.3779, 0.406], ["Si", 0.8824, 0.1294, 0.4114], ["Si", 0.6314, 0.8731, 0.4031], ["Si", 0.8804, 0.6258, 0.4059], ["Si", 0.0028, 0.2536, 0.3628], ["Si", 0.2514, 0.9983, 0.3618], ["Si", 0.0028, 0.7555, 0.3622], ["Si", 0.258, 0.5029, 0.3626], ["Si", 0.4992, 0.2526, 0.361], ["Si", 0.7587, 0.004, 0.3619], ["Si", 0.4973, 0.7485, 0.3623], ["Si", 0.7533, 0.5006, 0.3611], ["Si", 0.125, 0.125, 0.3162], ["Si", 0.375, 0.375, 0.3162], ["Si", 0.125, 0.625, 0.3162], ["Si", 0.375, 0.875, 0.3162], ["Si", 0.625, 0.125, 0.3162], ["Si", 0.875, 0.375, 0.3162], ["Si", 0.625, 0.625, 0.3162], ["Si", 0.875, 0.875, 0.3162], ["Si", 0.0, 0.0, 0.271], ["Si", 0.25, 0.25, 0.271], ["Si", 0.0, 0.5, 0.271], ["Si", 0.25, 0.75, 0.271], ["Si", 0.5, 0.0, 0.271], ["Si", 0.75, 0.25, 0.271], ["Si", 0.5, 0.5, 0.271], ["Si", 0.75, 0.75, 0.271], ["Si", 0.125, 0.375, 0.2258], ["Si", 0.375, 0.125, 0.2258], ["Si", 0.125, 0.875, 0.2258], ["Si", 0.375, 0.625, 0.2258], ["Si", 0.625, 0.375, 0.2258], ["Si", 0.875, 0.125, 0.2258], ["Si", 0.625, 0.875, 0.2258], ["Si", 0.875, 0.625, 0.2258], ["Si", 0.0, 0.25, 0.1807], ["Si", 0.25, 0.0, 0.1807], ["Si", 0.0, 0.75, 0.1807], ["Si", 0.25, 0.5, 0.1807], ["Si", 0.5, 0.25, 0.1807], ["Si", 0.75, 0.0, 0.1807], ["Si", 0.5, 0.75, 0.1807], ["Si", 0.75, 0.5, 0.1807], ["Si", 0.125, 0.125, 0.1355], ["Si", 0.375, 0.375, 0.1355], ["Si", 0.125, 0.625, 0.1355], ["Si", 0.375, 0.875, 0.1355], ["Si", 0.625, 0.125, 0.1355], ["Si", 0.875, 0.375, 0.1355], ["Si", 0.625, 0.625, 0.1355], ["Si", 0.875, 0.875, 0.1355], ["Si", 0.9985, 1.0, 0.0879], ["Si", 0.2489, 0.2503, 0.0918], ["Si", 0.9922, 0.5058, 0.0924], ["Si", 0.2486, 0.7515, 0.0886], ["Si", 0.5043, 0.9966, 0.0913], ["Si", 0.7493, 0.2465, 0.0891], ["Si", 0.4968, 0.502, 0.0875], ["Si", 0.7475, 0.7499, 0.088], ["Si", 0.1157, 0.3781, 0.0505], ["Si", 0.3827, 0.1294, 0.0514], ["Si", 0.1236, 0.8767, 0.0418], ["Si", 0.371, 0.6272, 0.0399], ["Si", 0.6177, 0.3658, 0.0443], ["Si", 0.871, 0.1218, 0.0403], ["Si", 0.6181, 0.8693, 0.041], ["Si", 0.8748, 0.6263, 0.0428], ["Si", 0.976, 0.2817, 0.0023], ["Si", 0.2713, 0.0016, 0.0055], ["Si", 0.0212, 0.7259, 0.9966], ["Si", 0.2163, 0.5127, 0.0034], ["Si", 0.5588, 0.25, 0.9808], ["Si", 0.7207, 0.0125, 0.9959], ["Si", 0.461, 0.7833, 0.9931], ["Si", 0.759, 0.4806, 0.0027], ["Al", 0.1341, 0.2394, 0.8512], ["O", 0.5449, 0.579, 0.5946], ["Ti", 0.381, 0.3541, 0.8454], ["O", 0.7528, 0.73, 0.6086], ["Al", 0.8975, 0.8476, 0.5285], ["O", 0.4017, 0.4271, 0.6545], ["O", 0.0516, 0.4882, 0.8027], ["O", 0.637, 0.6293, 0.4674], ["O", 0.6524, 0.6299, 0.8749], ["O", 0.9452, 0.2281, 0.5471], ["O", 0.3369, 0.0197, 0.5629], ["Ti", 0.8326, 0.9464, 0.635], ["O", 0.8629, 0.9522, 0.572], ["Ti", 0.0536, 0.8662, 0.7224], ["O", 0.3043, 0.0917, 0.7475], ["O", 0.1253, 0.6276, 0.4689], ["O", 0.0979, 0.4748, 0.7192], ["O", 0.6815, 0.5394, 0.961], ["Ti", 0.2588, 0.4744, 0.6938], ["O", 0.4326, 0.7059, 0.8377], ["O", 0.9647, 0.7696, 0.9497], ["Ti", 0.8923, 0.2951, 0.9131], ["O", 0.8964, 0.1048, 0.6364], ["O", 0.6371, 0.3098, 0.9392], ["Ti", 0.6146, 0.9423, 0.7987], ["O", 0.4512, 0.9555, 0.8071], ["Al", 0.7579, 0.6621, 0.8319], ["O", 0.1225, 0.6183, 0.9843], ["O", 0.903, 0.6534, 0.8623], ["O", 0.0124, 0.712, 0.7329], ["O", 0.708, 0.2933, 0.6363], ["O", 0.2698, 0.3223, 0.7219], ["O", 0.1925, 0.4986, 0.6361], ["O", 0.8868, 0.9059, 0.8673], ["O", 0.6966, 0.0752, 0.8271], ["O", 0.1036, 0.8199, 0.8665], ["O", 0.8032, 0.5304, 0.8012], ["O", 0.1406, 0.132, 0.4701], ["O", 0.5131, 0.4602, 0.5069], ["Al", 0.2461, 0.1211, 0.5903], ["O", 0.1848, 0.893, 0.7842], ["O", 0.6042, 0.4108, 0.6983], ["O", 0.9384, 0.8787, 0.6737], ["O", 0.6944, 0.3259, 0.7795], ["Ti", 0.7015, 0.4512, 0.7416], ["O", 0.8534, 0.414, 0.7054], ["O", 0.0322, 0.2563, 0.952], ["O", 0.6118, 0.1118, 0.9859], ["O", 0.0579, 0.0675, 0.704], ["Ti", 0.3665, 0.7686, 0.6899], ["O", 0.5574, 0.7324, 0.6779], ["O", 0.6205, 0.8903, 0.8688], ["Ti", 0.9286, 0.4878, 0.8388], ["O", 0.6279, 0.1245, 0.4636], ["O", 0.9462, 0.6025, 0.6475], ["O", 0.7521, 0.3069, 0.4976], ["O", 0.485, 0.2441, 0.8271], ["Ti", 0.3363, 0.9336, 0.7632], ["O", 0.8274, 0.1547, 0.8984], ["O", 0.6753, 0.9716, 0.6514], ["O", 0.7773, 0.634, 0.7188], ["O", 0.8636, 0.3774, 0.981], ["Ti", 0.6478, 0.7262, 0.7336], ["Al", 0.6013, 0.4626, 0.557], ["Al", 0.6164, 0.1994, 0.7983], ["Al", 0.9681, 0.7782, 0.8931], ["O", 0.9607, 0.9566, 0.7728], ["O", 0.505, 0.3469, 0.5822], ["O", 0.3528, 0.6999, 0.6335], ["Ti", 0.1126, 0.383, 0.6027], ["O", 0.3641, 0.8964, 0.9844], ["O", 0.578, 0.5856, 0.7631], ["Ti", 0.5773, 0.0259, 0.6988], ["O", 0.2165, 0.0973, 0.9685], ["O", 0.8159, 0.1638, 0.7141], ["O", 0.2363, 0.1355, 0.65], ["O", 0.2616, 0.2635, 0.888], ["O", 0.7621, 0.4894, 0.5608], ["O", 0.9638, 0.449, 0.4882], ["O", 0.0941, 0.065, 0.5922], ["O", 0.2881, 0.7878, 0.5043], ["Ti", 0.9456, 0.5711, 0.7047], ["Al", 0.1244, 0.374, 0.768], ["O", 0.954, 0.716, 0.5551], ["O", 0.3289, 0.6054, 0.7211], ["Ti", 0.8781, 0.3728, 0.5304], ["Al", 0.9667, 0.0739, 0.5568], ["Ti", 0.7602, 0.9977, 0.8868], ["O", 0.0954, 0.0853, 0.8468], ["O", 0.2198, 0.3125, 0.8105], ["Ti", 0.3318, 0.1778, 0.6987], ["O", 0.7555, 0.9606, 0.9461], ["O", 0.4193, 0.2418, 0.9621], ["Al", 0.0628, 0.1217, 0.6483], ["O", 0.3745, 0.4778, 0.8022], ["O", 0.9894, 0.4638, 0.5763], ["Ti", 0.5881, 0.7339, 0.6162], ["O", 0.4313, 0.9488, 0.6948], ["O", 0.3241, 0.2888, 0.4929], ["O", 0.7979, 0.421, 0.8858], ["O", 0.4843, 0.9501, 0.4908], ["Ti", 0.8789, 0.6118, 0.5903], ["O", 0.0283, 0.2884, 0.6442], ["O", 0.2187, 0.8441, 0.702], ["O", 0.5785, 0.0982, 0.7552], ["Ti", 0.3697, 0.5445, 0.6098], ["Ti", 0.9507, 0.1157, 0.7467], ["Ti", 0.2594, 0.2543, 0.9486], ["Ti", 0.0657, 0.9359, 0.8275], ["Ti", 0.4222, 0.6228, 0.7838], ["O", 0.4951, 0.7424, 0.9418], ["Ti", 0.8415, 0.2693, 0.6672], ["O", 0.6954, 0.7757, 0.7975], ["O", 0.3092, 0.5034, 0.5575], ["O", 0.43, 0.782, 0.7511], ["Ti", 0.3986, 0.8885, 0.5354], ["O", 0.5124, 0.8272, 0.5751], ["O", 0.6544, 0.901, 0.7356], ["Al", 0.5451, 0.3313, 0.6495], ["O", 0.2416, 0.28, 0.5766], ["O", 0.4904, 0.188, 0.6747], ["O", 0.4822, 0.4409, 0.8852], ["O", 0.9898, 0.9778, 0.5057], ["Al", 0.3703, 0.3575, 0.542], ["O", 0.017, 0.2507, 0.7677], ["O", 0.2486, 0.4195, 0.9628], ["O", 0.0035, 0.3312, 0.8674], ["Ti", 0.6381, 0.4573, 0.9093], ["O", 0.7922, 0.8072, 0.4899], ["Ti", 0.5347, 0.7483, 0.8828]]}, "definitions": "The barrier for holes is the channel's valence edge less the insulator's, and that for electrons is the insulator's conduction edge less the channel's. By our own rule, the glass's valence edge passes over one filled level for every 20 anions, which in oxides usually puts it 0.2 to 0.7 eV under the highest, and with nitrogen can put it further. Its conduction edge passes over up to as many empty levels that are spread over fewer than ten atoms.", "notes_on_the_results": {"why_null": "Most of this design's stacks have no gap, so charge can cross their interfaces and pin the line-up. The mean barriers are left null, as are those of each stack with no gap."}, "run_times": ["r²SCAN and HSE06 on the channel's crystal in our DFT code (8 atoms): 26 s on 16 vCPUs (Intel Xeon).", "melt, quench and vibrations of the glass with PET-MAD, 6 runs (114 atoms): 1,011 to 3,259 s each on 4 vCPUs (AMD EPYC, Intel Xeon).", "r²SCAN relaxation of the glass in our DFT code, 6 runs (114 atoms): 155 to 1,145 s each on 16 vCPUs (AMD EPYC, Intel Xeon).", "levels of the glass in our DFT code, once with HSE06 and twice with dielectric-dependent PBE0, 6 runs (114 atoms): 428 to 789 s each on 16 vCPUs (AMD EPYC, Intel Xeon).", "melt and quench of the insulator on the channel with PET-MAD, 10 runs (218 atoms): 627 to 1,210 s each on 16 vCPUs (AMD EPYC, Intel Xeon).", "r²SCAN relaxation of the stack in our DFT code, 10 runs (218 atoms): 109 to 394 s each on 16 vCPUs (AMD EPYC, Intel Xeon)."]}